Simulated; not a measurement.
{"molecule": "SiBr2I2", "what": "The cross section and rate for the ionisation of dibromodiiodosilane by electrons, with its polarisability, in the gas", "formula": "Br2I2Si", "about": "Each species is calculated as one molecule in vacuum, in its lowest form found. Molecules are chosen to fill series, and some have never been made.", "series": ["The ions of MBr2I2, in the gas", "The ions of SiI2X2, in the gas", "The ions of SiBr2X2, in the gas", "The ions of SiBrₙI2, in the gas", "The ions of SiBr₄₋ₙIₙ, in the gas", "The ions of SiBr2Iₙ, in the gas"], "method": {"structure": "The lowest form found of the neutral, a singlet, from starts that the learned potential OrbMol-v2 proposed. It was relaxed in ωB97X-D3(BJ), in PySCF.", "cross_section": "The binary-encounter-Bethe (BEB) model of Kim and Rudd (Phys. Rev. A 50, 3954), a formula with no fitted constant, on the binding and kinetic energies of Hartree–Fock orbitals from PySCF 2.15.1. Those are in def2-TZVP. The level with the largest share (92%) of the orbital that ωB97X-D3(BJ)'s ion lacks is moved to ωB97M-V's vertical ionisation energy, as is any that lies above that, and the others keep Hartree–Fock's energies, which are often too deep. The rates depend strongly on those levels, so they're rougher than the peak. It's the total over all the ions that a collision gives, but leaves out excitation followed by autoionisation. Orbitals of like energies are listed together. Atoms beyond Ne have that basis uncontracted, and SBKJC core potentials, after Huo and Kim (Chem. Phys. Lett. 319, 576). Ionisation from those cores is left out.", "on_G₀W₀'s_levels": "The same sum, on ωB97X-D3(BJ)'s orbitals in that basis, with their binding energies from PySCF's G₀W₀ (density-fitted, by analytic continuation), and with no level moved. Each estimates a band of the photoelectron spectrum, without spin–orbit coupling, though beyond about 20 eV a real band often breaks up into satellites. Levels that DFT puts deeper than 40 eV only keep DFT's energies, and are marked so. A level's make-up is Löwdin's, in the free atoms' orbitals.", "dipole_and_polarisability": "ωB97M-V without its VV10 term, in PySCF, with all electrons in x2c-TZVPPall and diffuse functions. The polarisability is the electronic part alone, from the dipole in small static fields."}, "checks_against_measurements": ["On 13 measured peak cross sections of main-group molecules (etchants, CO2 and halides of Si, Ga, Ge and Sn), BEB on Hartree–Fock's levels is off by a mean of 1.54 Å² (20.6%), and it misses the limits that were set beforehand (20% in values, 50% in their differences, and 85% of those with the right sign). Its mean signed error is -9.8%, and its largest is 3.71 Å². Its differences between related molecules are 38% off, and 10 of the 11 that are clearly not zero have the right sign. On those 13, BEB on G₀W₀'s levels is off by 22.7%, and misses the limits too. On 7 more (alcohols, oxides of nitrogen and C2H2), which are too few to judge, the two are off by 12.5% and 20.6%, or 16.1% and 19.5% with a rough value for SiMe4.", "The rates, and the cross sections away from the peak, aren't checked.", "On 240 measured photoelectron bands up to 20 eV, of 50 small closed-shell molecules with no metal (matched in order), G₀W₀ is off by a mean of 0.24 eV (1.6%) and at most 1.0 eV, which passes the limit of 3% that was set beforehand. On 58 measured first bands of closed shells, many with heavy atoms, G₀W₀ is off by a mean of 0.15 eV (1.3%) and at most 0.5 eV, which passes the limit of 3% that was set beforehand. Radicals' aren't checked.", "On 16 measured polarisabilities (of hydrides, halides, three metallocenes and OsO4), ωB97M-V is off by a mean of 0.31 Å³ (3.6%), which passes the limit of 6% that was set beforehand, as do its trends. It had no case like this one, so this counts as unchecked."], "vertical_ionisation_energy_eV": {"ωB97M-V": 9.65, "PBE0-D3(BJ)": 9.32, "r²SCAN-D4": 9.16, "B2GP-PLYP-D3(BJ)": 9.49, "CCSD(T)": 9.62}, "Hartree–Fock_orbitals_[binding_eV,kinetic_eV,electrons]": [[10.3, 14.4, 2, "moved to the ionisation energy"], [10.5, 14.8, 2], [10.7, 15.0, 2], [11.2, 13.8, 2], [11.5, 17.5, 2], [11.8, 18.3, 2], [12.4, 16.8, 4], [14.1, 14.2, 4], [14.6, 16.7, 2], [18.3, 13.3, 2], [24.9, 10.5, 2], [25.6, 9.8, 2], [28.7, 13.5, 2], [29.5, 11.3, 2]], "BEB_cross_section_Å²": {"10 eV": 0.0736, "12 eV": 1.17, "15 eV": 4.62, "20 eV": 10.0, "30 eV": 16.1, "50 eV": 19.9, "70 eV": 19.9, "100 eV": 18.4, "200 eV": 13.5, "500 eV": 7.45, "1000 eV": 4.4}, "its_peak": {"eV": 58, "Å²": 20.1}, "BEB_rate_coefficient_for_Maxwellian_electrons_m³_per_s": {"kT = 2 eV": {"value": 7e-16, "with_the_methods'_highest_and_lowest_ionisation_energies": [7e-16, 7.9e-16]}, "kT = 3 eV": {"value": 5.7e-15, "with_the_methods'_highest_and_lowest_ionisation_energies": [5.7e-15, 6.1e-15]}, "kT = 5 eV": {"value": 3.5e-14, "with_the_methods'_highest_and_lowest_ionisation_energies": [3.5e-14, 3.7e-14]}, "kT = 10 eV": {"value": 1.7e-13, "with_the_methods'_highest_and_lowest_ionisation_energies": [1.7e-13, 1.7e-13]}}, "on_G₀W₀'s_levels": {"G₀W₀_levels_[binding_eV,kinetic_eV,electrons,make-up]": [[10.0, 15.1, 4, "88% I 5p"], [10.3, 15.9, 2, "67% I 5p, 32% Br 4p"], [10.7, 14.2, 2, "86% I 5p"], [11.1, 17.8, 4, "68% Br 4p, 29% I 5p"], [11.6, 16.7, 4, "80% Br 4p"], [13.2, 13.6, 2, "40% I 5p, 28% Br 4p"], [13.4, 14.6, 2, "39% Br 4p, 30% I 5p"], [13.7, 16.6, 2, "66% Br 4p, 20% Si 3p"], [16.9, 13.3, 2, "30% Br 4p, 27% Si 3s"], [21.5, 10.7, 2, "85% I 5s"], [22.2, 10.1, 2, "72% I 5s"], [24.6, 13.7, 2, "86% Br 4s"], [25.2, 11.3, 2, "74% Br 4s"]], "BEB_cross_section_Å²": {"10 eV": 0.0204, "12 eV": 1.67, "15 eV": 5.73, "20 eV": 11.5, "30 eV": 18.2, "50 eV": 22.1, "70 eV": 21.9, "100 eV": 20.1, "200 eV": 14.6, "500 eV": 8.01, "1000 eV": 4.72}, "its_peak": {"eV": 56, "Å²": 22.2}, "BEB_rate_coefficient_for_Maxwellian_electrons_m³_per_s": {"kT = 2 eV": 8.8e-16, "kT = 3 eV": 6.9e-15, "kT = 5 eV": 4.2e-14, "kT = 10 eV": 1.9e-13}, "agreement": "Its first level, at 9.89 eV, is within 1% of ωB97M-V's vertical ionisation energy without its spin–orbit shift. Its peak is 10% above that on Hartree–Fock's levels, and its rate at kT = 3 eV is 21% above theirs."}, "in_ωB97M-V": {"dipole_moment_D": 0.35, "mean_polarisability_Å³": 20.2}, "atoms_in_ωB97X-D3(BJ)_Å": "Si 0.000 0.000 0.000; Br 1.601 -1.189 -0.901; Br 0.679 2.073 0.182; I -0.510 -0.867 2.171; I -1.939 -0.082 -1.399", "run_times": ["ωB97X-D3(BJ) relaxations of a neutral species, with its vibrations, and its single points in four functionals and with spin–orbit coupling, and its ions at that structure, its Hartree–Fock orbitals and its dipole in small fields, in PySCF (5 atoms): 606 s on 8 vCPUs (AMD EPYC).", "ωB97X-D3(BJ) single points of a neutral and its cation, with the neutral's Hartree–Fock orbitals and G0W0 levels, in PySCF (5 atoms): 137 s on 8 vCPUs (Intel Xeon)."]}